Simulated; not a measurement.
{"formula": "NiRh2Ir", "space_group": "P4mm", "property": "orbital make-up of the electronic states", "method": {"name": "r²SCAN, with Löwdin's projections of the states", "program": "our DFT code", "known_error": "In our tests on 61 crystals, our DFT code and VASP agreed within 0.05 eV on a centre and 1 point on a share nine times in ten, but another choice of orbitals often changes a share by 10 to 60% of itself, and typically moves a centre by 0.1 eV, or by 0.3 for an early metal's d and 0.7 for a metal's p."}, "notes": ["Our DFT code projects the states on free atoms' orbitals, made orthogonal by Löwdin's method, and our own script averages over energy, so counts and shares are approximate.", "A shell's centre is the mean energy of the middle 80% of its filled states, over all its element's atoms, and its marks are the means around their 10% and 90% points. Its count includes its share of the bonds, so a formally empty shell has one too.", "Energies are from the Fermi level, and states are counted down to −12 eV. A shell may have gaps between its marks, so its centre is a mean and needn't be a level. Weight in a distant band can pull a mark far out, and the centre too.", "Densities of states are of both spins, and are converged to about 5%, except beside narrow peaks and in dips. Those at the Fermi level are averaged over about 0.1 eV, so beside a steep edge they take in its tail.", "The rest of the states lies in shells that aren't named, such as most elements' outer s, or in no orbital, as between the atoms. Most metals' empty p shells aren't projected on, so their neighbours' counts and shares take in part of that weight.", "These states are calculated without spin–orbit coupling, which would split Ir 5d."], "caution": "The crystal's structure or ground state is in some doubt; see the notes after the results.", "structure": {"cell": {"a": 2.683, "c": 7.273}, "sites": [["Ni", "1a", 0, 0, 0], ["Rh", "1a", 0, 0, 0.4978], ["Rh", "1b", 0.5, 0.5, 0.7609], ["Ir", "1b", 0.5, 0.5, 0.2377]], "relaxed_in": "r²SCAN", "starting_structure": "a calculated one from the Alexandria database"}, "values": {"filled_shells": {"Ni 3d": {"electrons_per_atom": 8.7, "centre_eV": -2.04, "lower_mark_eV": -4.3, "upper_mark_eV": -0.5}, "Rh 4d": {"electrons_per_atom": 8.2, "centre_eV": -3.09, "lower_mark_eV": -5.6, "upper_mark_eV": -0.6}, "Ir 5d": {"electrons_per_atom": 7.9, "centre_eV": -3.74, "lower_mark_eV": -6.2, "upper_mark_eV": -0.8}}, "states_at_the_fermi_level_per_eV_per_atom": 1.04, "mean_states_per_eV_per_atom_in_ranges_from_the_fermi_level": {"−1.5 to 0 eV": 1.47, "−0.3 to 0 eV": 1.33, "0 to 0.3 eV": 1.04, "0 to 1.5 eV": 0.94}, "shares_at_the_fermi_level_percent": {"Rh 4d": 49, "Ni 3d": 25, "Ir 5d": 20, "the rest": 6}, "states_at_the_fermi_level_per_eV_per_atom_of_its_element": {"Ni 3d": 1.04, "Rh 4d": 1.02, "Ir 5d": 0.84}}, "ground_state": {"method": "r²SCAN", "program": "our DFT code", "energy_above_hull_meV_per_atom": 41, "magnetic_order": "ferromagnetic"}, "notes_on_the_results": {"notes": ["Within 1.5 eV of the Fermi level the density of states, per eV and atom and averaged over about 0.1 eV, is highest (1.62) at the lower end of that range. Within 1.5 eV of the Fermi level it is lowest (0.27) at the upper end of that range.", "The remaining notes are on the crystal's structure and ground state.", "DFT often gives a metal weak moments that the real one lacks, so this one's may not be real."]}, "run_times": {"this_property": ["Our DFT code, r²SCAN single point with density of states (4 atoms, 845 k-points, 5,184-point k-mesh for the density of states, spin-polarised): 3.1 min on 4 vCPUs (Intel Xeon)."]}}